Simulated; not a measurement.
{"formula": "PdGe4", "space_group": "Ccce", "property": "optical response and colour of a metal", "method": {"name": "r²SCAN", "program": "dft", "known_error": "In our tests on 21 metals, its reflectance near 633 nm missed the measured one by 4 percentage points in the median, but by 19 to 28 in copper, TiN and AuAl₂, and in an earlier test by 38 in VN."}, "notes": ["The spectrum is that of independent particles, without local fields or spin–orbit coupling. The free electrons' damping isn't calculated, but taken as 0.1 eV. The transitions between bands are smeared by 0.1 eV, and their lifetimes, which would smooth peaks and dips, are left out.", "A reflectance is a flat surface's at normal incidence, and the colour is that of its mirror reflection in daylight. They and ε are means over polarisations. The film is free-standing and has that mean ε, and the sunlight is AM1.5G. The sphere is far smaller than the wavelength, and a value for a range is a mean over photon energy.", "The lowest plasmon is taken as the first energy at which ε₁ rises through zero with an ε₂ under 2, or under 5 if that zero is sharp. The strongest peak of energy loss can lie far higher. Over 8 eV ε₁ often grazes zero, so the plasmon can be many eV wide, and another zero could have counted. Its energy hasn't been tested against measurement."], "structure": {"origin_choice": 2, "cell": {"a": 5.908, "b": 10.507, "c": 5.756}, "sites": [["Pd", "4a", 0, 0.25, 0.25], ["Ge", "16i", 0.1678, 0.1155, 0.5937]], "relaxed_in": "r²SCAN", "starting_structure": "a calculated one from the Alexandria database"}, "values": {"unscreened_plasma_energy_of_free_electrons_eV": 4.34, "least_unscreened_plasma_energy_over_polarisations_eV": 3.67, "polarisation_of_plasmon_and_onset": "along c", "lowest_plasmon_eV": 17.32, "interband_onset_eV": null, "reflectance_percent": {"450 nm": 69, "550 nm": 67, "633 nm": 66, "650 nm": 66}, "permittivity_at_633_nm": {"ε1": -6.2, "ε2": 36}, "interband_ε2": {"0.5 eV": 106, "0.75 eV": 88, "1 eV": 69, "1.25 eV": 59, "1.5 eV": 47, "2 eV": 36, "3 eV": 21, "5 eV": 7.3}, "plasmonic_quality_−ε1/ε2_at_633_nm": 0.17, "colour_CIELAB": {"L*": 86, "a*": -1, "b*": -2, "C*": 2}, "sunlight_absorbed_by_an_opaque_piece_percent": 30, "daylight_through_a_10_nm_film_percent": 10, "width_of_hyperbolic_range_eV": 0.0, "absorption_of_a_small_sphere_in_water_um2_per_um3": {"400 to 700 nm": 8.2, "700 to 1350 nm": 2.7}, "mean_interband_ε2_from_800_to_2500_nm": 72}, "ground_state": {"method": "r²SCAN", "program": "dft", "energy_above_hull_meV_per_atom": 242, "magnetic_order": "none"}, "notes_on_the_results": {"notes": ["The free electrons' plasma energy is 4.34 eV (4.1 along a, 3.7 along b and 5.1 along c). The plasmon is given for light polarised along c, where the crystal conducts best. With the transitions between bands, the lowest plasmon lies at 17.32 eV, where that polarisation's ε₁ rises through zero and ε₂, with the free electrons' part, is 0.43.", "For light polarised along c, the ε₂ of the transitions between bands is already over 1 at 0.3 eV, the lowest energy that is looked at, so no onset is given. A clear window, in which it stays under 1 just above the plasmon, is looked for only where the plasmon lies under 5 eV.", "At 633 nm, depending on the polarisation, it reflects 64% along a, 66% along b and 68% along c, a contrast of 4 points.", "The absorption of a small sphere of it in water has no strong, clear peak between 0.5 and 5 eV, but rises to 59 μm² per μm³ by 5 eV. The sphere's plasmon needs ε₁ near −3.5 and a small ε₂.", "From 0.52 eV to 1.38 eV, ε₁ is negative for one polarisation and positive for another. But to count as hyperbolic it has to be larger in size than ε₂ in both, and no such range is 0.05 eV wide. Within that stretch it comes nearest at 1.04 eV, where ε is −5.6 + 79i along a, 12 + 63i along b and −29 + 65i along c."]}, "run_times": {"this_property": ["r²SCAN single point with independent-particle optics (10 atoms, 320 k-points, 160-point k-mesh for the optics, 140 bands, k·p interpolation between the k-points): 2.5 min on 4 vCPUs (Intel Xeon)."]}}